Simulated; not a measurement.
{"formula": "Cu2AuF6", "space_group": "C2/c", "property": "Bader charges", "method": {"name": "r²SCAN+U (U = 3 eV on Cu), with Bader's analysis of the density", "program": "our DFT code", "known_error": "In our tests on over 100 crystals, our DFT code's and VASP's mean charges of an element differed by 0.01 e in the median, and by about 0.3 e at most, in perchlorates, where our DFT code's match a calculation with all the electrons."}, "notes": ["Sites are numbered by element in the order of the structure's list, and are given only where an element's atoms differ by 0.05 e or more.", "A Bader charge is not an oxidation state: in a salt it's usually smaller, and in an alloy it also counts how the atoms share the space.", "Our own script averages the atoms' charges, and gives any maximum of the density on a bond between two like atoms of a non-metal or metalloid to those atoms.", "The values leave out spin–orbit coupling.", "The remaining notes are on the crystal's structure and ground state.", "r²SCAN+U can choose the wrong magnetic order, or give one to a crystal that really has none.", "Where Cu is beyond divalent, the gap and the moments can be false: r²SCAN with a U gave both to LaCuO₃, whose films are paramagnetic metals (Wang et al., arXiv:2504.07369, 2025)."], "caution": "The crystal's structure or ground state is in some doubt; see the notes after the results.", "values": {"mean_charges_e": {"Cu": 1.39, "Au": 1.25, "F": -0.67}, "charges_of_unlike_sites_e": {"F1": -0.72, "F2": -0.64, "F3": -0.66}, "mean_basin_volumes_Å3": {"Cu": 10.9, "Au": 19.4, "F": 14.1}}, "structure": {"cell": {"a": 8.929, "b": 10.247, "c": 5.832, "beta": 105.73}, "sites": [["Cu", "8f", 0.1347, 0.0861, 0.1183], ["Au", "4e", 0, 0.3995, 0.25], ["F", "8f", 0.0897, 0.0904, 0.5069], ["F", "8f", 0.1566, 0.2655, 0.1725], ["F", "8f", 0.1571, 0.451, 0.7256]], "relaxed_in": "r²SCAN+U (U = 3 eV on Cu)", "starting_structure": "a calculated one from the Alexandria database"}, "ground_state": {"method": "r²SCAN+U", "program": "our DFT code", "energy_above_hull_meV_per_atom": 125, "magnetic_order": "antiferromagnetic"}, "notes_on_the_results": {"notes": ["The basins leave out 2% of the cell, where the density is under 0.001 electrons per bohr³.", "The remaining notes are on the crystal's structure and ground state.", "The crystal has moments on Au, which has no U, and in our tests on such compounds the gap in r²SCAN+U was typically a third of HSE06's."]}, "run_times": {"this_property": ["Our DFT code, r²SCAN+U single point with Bader charges (18 atoms, 196 k-points, spin-polarised): 80 s on 16 vCPUs (AMD EPYC)."]}}